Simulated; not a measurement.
{"formula": "KTlO2", "space_group": "R-3m", "property": "spin–orbit splittings at the band edges", "method": {"name": "r²SCAN with spin–orbit coupling", "program": "dft", "known_error": "In our tests on 11 semiconductors with no atom heavier than tellurium, r²SCAN's split-off energies were typically 5% under the measured ones (in Carrier and Wei, arXiv:cond-mat/0403409), while its gaps are usually too narrow, and its spin splittings have had only one test against measurement (Sakano et al., arXiv:1205.3005)."}, "notes": ["The bands, and so the gap, were made self-consistent with spin–orbit coupling, with no atom moved.", "The crystal has an inversion, which with time reversal keeps every level twofold, so no band's spins are split.", "Coordinates of k are in the reciprocal axes of the conventional cell.", "The remaining notes are on the crystal's structure and ground state.", "The gap in r²SCAN is typically 20 to 30% too narrow, by our tests."], "structure": {"cell": {"a": 3.449, "c": 18.302}, "sites": [["K", "3a", 0, 0, 0], ["Tl", "3b", 0, 0, 0.5], ["O", "6c", 0, 0, 0.232]], "relaxed_in": "r²SCAN", "starting_structure": "a calculated one from the Materials Project"}, "values": {"r²SCAN_gap_without_the_coupling_eV": 1.3, "r²SCAN_gap_with_the_coupling_eV": 1.25, "valence_top_at": "zone-boundary point k = (0, 0, 1.5)", "conduction_bottom_at": "Γ", "valence_spin_splitting_meV": 0, "valence_spin_splitting_coefficient_α_eV_Å": 0, "conduction_spin_splitting_meV": 0, "conduction_spin_splitting_coefficient_α_eV_Å": 0}, "ground_state": {"method": "r²SCAN", "program": "dft", "energy_above_hull_meV_per_atom": 0, "magnetic_order": "none"}, "notes_on_the_results": {"notes": ["Without the coupling, neither edge is a threefold level that lies clear of the other bands, so no split-off energy is given."]}, "run_times": {"this_property": ["r²SCAN+SOC single point with band energies (4 atoms, 196 k-points, with a search for the band edges over many further k-points): 10 s on 4 vCPUs (AMD EPYC)."]}}